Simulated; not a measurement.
{"formula": "SrAg3Au8", "space_group": "R3m", "property": "relaxed structure and formation energy", "method": {"name": "r²SCAN", "program": "dft", "known_error": "On alloys and other crystals with few anions or none in our tests, it missed measured formation enthalpies by 0.05 eV per atom and volumes by 1.5% on average. Its competing phases and elements may have used any of our builds. Put on one zero, their energies agreed within 0.13 meV per atom in nine of ten, but about one magnetic run in fifty ended in another state."}, "notes": ["A learned potential took the relaxation's first steps, and DFT finished it. No distortion of lower symmetry was looked for, except any that an order of spins or orbitals brings, so the crystal may be unstable against one.", "The values with spin–orbit coupling rest on a further run, with no atom moved. All the others leave it out.", "The hull is built from a list of measured and predicted phases of these elements, in the same method. Most of those were relaxed by a learned potential and then loosely by DFT, which in a few left the potential's cell as it was.", "In our tests the cohesive energies of 22 transition metals missed by 0.4 eV per atom on average, and a compound carries its elements' errors in proportion.", "The states at the Fermi level are averaged over about 0.1 eV.", "A label such as Ag1 counts that element's sites, in the structure's order.", "The formation energy is relative to fcc Sr (ferromagnetic in r²SCAN, unlike the real metal; the moments lower that metal by about 8 meV per Sr atom), fcc Ag and fcc Au.", "Our list of phases has no other structure of this formula, so none was compared."], "structure": {"cell": {"a": 5.517, "c": 27.197}, "sites": [["Sr", "3a", 0, 0, 0], ["Ag", "3a", 0, 0, 0.1309], ["Ag", "3a", 0, 0, 0.4962], ["Ag", "3a", 0, 0, 0.6047], ["Au", "3a", 0, 0, 0.3128], ["Au", "3a", 0, 0, 0.8132], ["Au", "9b", 0.166, 0.834, 0.3987], ["Au", "9b", 0.1676, 0.8324, 0.8946]], "relaxed_in": "r²SCAN", "before_relaxation": {"source": "a calculated one from the Alexandria database", "space_group": "R3m", "cell": {"a": 5.529, "c": 27.852}, "sites": [["Sr", "3a", 0, 0, 0], ["Ag", "3a", 0, 0, 0.1307], ["Ag", "3a", 0, 0, 0.4971], ["Ag", "3a", 0, 0, 0.6085], ["Au", "3a", 0, 0, 0.3131], ["Au", "3a", 0, 0, 0.8136], ["Au", "9b", 0.166, 0.834, 0.399], ["Au", "9b", 0.1674, 0.8326, 0.8952]]}}, "values": {"formation_energy_eV_per_atom": -0.216, "energy_above_hull_meV_per_atom": 64, "cohesive_energy_eV_per_atom": 3.36, "band_gap_eV": 0.0, "states_at_fermi_level_per_eV_per_atom": 0.23, "unenhanced_sommerfeld_coefficient_mJ_per_K2_per_mol_of_atoms": 0.55, "density_g_per_cm3": 13.81, "volume_Å3_per_atom": 19.91, "magnetic_order": "none", "formation_energy_with_spin_orbit_eV_per_atom": -0.222, "band_gap_with_spin_orbit_eV": 0.0, "states_at_fermi_level_with_spin_orbit_per_eV_per_atom": 0.24, "dimensions_of_bonding": 3, "is_polar": true, "nearest_neighbours_Å": {"Au–Au": 2.73, "Ag–Ag": 2.95, "Ag–Au": 3.0, "Sr–Au": 3.23}, "neighbours": {"Sr": "12 Au (3 at 3.23 and 9 at 3.28 Å) and 4 Ag (1 at 3.56 and 3 at 3.60 Å)", "Ag1": "12 Au (3 at 3.08, 3 at 3.21 and 6 at 3.28 Å), 3 Ag at 3.30 Å and 1 Sr at 3.56 Å", "Ag2": "4 Ag (1 at 2.95 and 3 at 3.30 Å) and 12 Au (3 at 3.09, 3 at 3.22 and 6 at 3.28 Å)", "Ag3": "1 Ag at 2.95 Å, 9 Au (6 at 3.00 and 3 at 3.38 Å) and 3 Sr at 3.60 Å", "Au1": "6 Au (3 at 2.80 and 3 at 2.82 Å), 3 Sr at 3.23 Å and 3 Ag at 3.38 Å [distorted icosahedron]", "Au2": "6 Au at 2.73 Å and 6 Ag (3 at 3.21 and 3 at 3.22 Å) [icosahedron]", "Au3": "6 Au at 2.73 to 2.82 Å, 3 Ag (1 at 3.09 and 2 at 3.28 Å) and 2 Sr at 3.28 Å", "Au4": "6 Au at 2.73 to 2.80 Å, 5 Ag (2 at 3.00, 1 at 3.08 and 2 at 3.28 Å) and 1 Sr at 3.28 Å [icosahedron]"}, "lowest_mixture_of_other_formulas": [{"formula": "AgAu", "space_group": "P4/mmm", "share_of_atoms": 0.5, "formation_energy_eV_per_atom": -0.079, "structure_is_by_analogy": true}, {"formula": "SrAu5", "space_group": "P6/mmm", "share_of_atoms": 0.5, "formation_energy_eV_per_atom": -0.482, "structure_is_from": "the Materials Project"}], "energy_above_that_mixture_meV_per_atom": 64}, "notes_on_the_results": {"notes": ["No lower state came from starting with parallel spins."]}, "run_times": {"relaxation_and_ground_state": ["The learned potential PET-MAD, first guess at the structure, which DFT may not use (12 atoms): 14 s on 4 vCPUs (Intel Xeon).", "r²SCAN single point, 5 runs (12 atoms): from 18 s (32 k-points, spin-polarised) to 36 s (392 k-points) on 4 vCPUs, summing to 2.2 min.", "r²SCAN relaxation, 2 runs (12 atoms): 12 s (392 k-points, 4 steps) and 13 s (196 k-points, 5 steps) on 16 vCPUs.", "r²SCAN single point with band energies (12 atoms, 196 k-points, bands at 98 k-points): 19 s on 16 vCPUs (Intel Xeon).", "r²SCAN single point with density of states (12 atoms, 108 k-points, 864-point k-mesh for the density of states): 40 s on 16 vCPUs (Intel Xeon).", "r²SCAN+SOC single point with density of states (12 atoms, 108 k-points, 864-point k-mesh for the density of states): 69 s on 16 vCPUs (Intel Xeon).", "Together these used 51 vCPU-minutes."]}}